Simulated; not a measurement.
{"formula": "RbH", "space_group": "Fm-3m", "property": "relaxed structure and ground state", "method": {"name": "PBEsol", "program": "VASP 6.6.1", "in_general": "The crystal is relaxed with density functional theory in VASP, a plane-wave PAW code, using PBEsol, a GGA functional, with spin. DFT starts from a learned potential's guess (PET-MAD or PET-OMat) where that lies near the starting structure, and from the starting structure too where the guess goes far. A few collinear magnetic orders are tried wherever a moment survives, and the relaxation keeps the starting symmetry unless such an order lowers it. All this is at 0 K, for perfectly ordered crystals, without zero-point energy, spin–orbit coupling, a Hubbard U or long-range dispersion forces. VASP gives the energies, forces and stresses, and our own optimiser moves the atoms and the cell, with the stress corrected for the finite cutoff."}, "structure": {"cell": {"a": 5.929}, "sites": [["Rb", "4a", 0, 0, 0], ["H", "4b", 0.5, 0.5, 0.5]], "relaxed_in": "PBEsol", "starting_structure": "a measured one, of the deuterated compound, from the Crystallography Open Database", "before_relaxation": {"space_group": "Fm-3m", "cell": {"a": 6.026}, "sites": [["Rb", "4a", 0, 0, 0], ["H", "4b", 0.5, 0.5, 0.5]]}}, "values": {"volume_Å3_per_atom": 26.05, "density_g_per_cm3": 2.76, "formation_energy_eV_per_atom": -0.185, "band_gap_eV": 2.69, "least_direct_gap_eV": 2.69, "magnetic_order": "none"}, "measured": ["Measured at 298 K: a = 6.026 Å (Fahlquist et al., Journal of the American Chemical Society, 2011; COD 4106785). That crystal had deuterium in place of hydrogen. The relaxed volume is 4.8% smaller."], "notes_on_the_results": {"notes": ["Relaxed RbH: space group Fm-3m, 2 atoms in the primitive cell, 26.05 Å³ per atom, 2.76 g/cm³", "Neighbours: Rb has 6 H at 2.96 Å [RbH₆ octahedron]. H has 6 Rb at 2.96 Å.", "Formation energy: −0.185 eV per atom, from bcc Rb (space group Im-3m) and H₂ molecules.", "Magnetism: no moments survive from a start with parallel spins.", "Band gap (PBEsol): 2.69 eV, direct, at L."]}, "run_times": {"this_calculation": ["VASP, PBEsol single point (2 atoms, 5×5×5 k-mesh, spin-polarised, light settings): 11 s on 16 vCPUs (Intel Xeon).", "The learned potential PET-OMat, finite-difference Hessian to precondition DFT's relaxation, 2 runs (2 atoms): 7 to 8 s each on 4 vCPUs (Intel Xeon).", "VASP, PBEsol relaxation, 2 runs (2 atoms, 3 steps): 22 s (5×5×5 k-mesh) and 28 s (7×7×7 k-mesh) on 16 vCPUs (AMD EPYC).", "VASP, PBEsol single point with band energies (2 atoms, 6×6×6 k-mesh, bands at 50 k-points): 14 s on 16 vCPUs (AMD EPYC).", "Together these used 21 vCPU-minutes."]}}